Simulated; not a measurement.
{"formula": "Ni5PdP2", "space_group": "Immm", "property": "plasma frequency and Fermi velocity", "method": {"name": "r²SCAN", "program": "The DFT code and BoltzTraP2 26.3.1", "known_error": "In our tests on 28 metals, its plasma frequencies missed the measured ones by 13% in the median and were mostly too high, most of all in the magnets Fe and FeSn, at 1.7 and 2.6 times the measured."}, "notes": ["BoltzTraP2 interpolated the bands from 7545 irreducible k-points. The sums over the Fermi surface are at 300 K, without spin–orbit coupling. The plasma frequency is Drude's, unscreened. All electrons are taken to have one mean free path λ, which isn't calculated. Correlations that make electrons heavier are left out."], "values": {"plasma_frequency_eV": 3.11, "rms_fermi_velocity_1e5_m_per_s": 2.7, "resistivity_times_mean_free_path_1e-16_ohm_m2": 16.2, "lowest_plasma_frequency_eV": 2.71, "highest_plasma_frequency_eV": 3.54, "resistivity_times_mean_free_path_along_best_axis_1e-16_ohm_m2": 14.7, "resistivity_times_mean_free_path_along_worst_axis_1e-16_ohm_m2": 19.6}, "structure": {"cell": {"a": 3.383, "b": 6.499, "c": 8.473}, "sites": [["Ni", "2a", 0, 0, 0], ["Ni", "8l", 0, 0.306, 0.3503], ["Pd", "2d", 0.5, 0, 0.5], ["P", "4i", 0, 0, 0.258]], "relaxed_in": "r²SCAN", "starting_structure": "a calculated one from the Alexandria database"}, "ground_state": {"method": "r²SCAN", "program": "dft", "energy_above_hull_meV_per_atom": 68, "magnetic_order": "none"}, "notes_on_the_results": {"notes": ["The plasma frequency is 3.54 eV along c, 3.02 along b and 2.71 along a, with a root mean square of 3.11. On their own k-mesh, these sums have 0.59 states per eV and atom at the Fermi level.", "The resistivity times λ is 14.7 × 10⁻¹⁶ Ω m² along c, 15.0 along b and 19.6 along a, with a harmonic mean of 16.2."]}, "run_times": {"this_property": ["r²SCAN single point with band energies (8 atoms, 576 k-points, bands at 144 k-points): 34 s on 4 vCPUs (Intel Xeon).", "r²SCAN single point with band energies, 14 runs (8 atoms, 576 k-points): from 9 s (bands at 320 k-points) to 32 s (bands at 1,258 k-points) on 16 vCPUs, summing to 4.5 min.", "BoltzTraP2, band interpolation and Boltzmann transport, 4 runs (8 atoms, 5 bands): from 5 s (144 irreducible k-points) to 43 s (2,493 irreducible k-points) on 4 vCPUs (AMD EPYC), summing to 63 s.", "BoltzTraP2, band interpolation and Boltzmann transport (8 atoms, 5 bands, 7,545 irreducible k-points): 3.6 min on 32 vCPUs (AMD EPYC).", "Together these used 3.2 vCPU-hours."]}}